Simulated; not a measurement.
{"formula": "Ba8ZrTi7O24", "space_group": "I4mm", "property": "surface energy and band edges", "of": {"face": "(1 0 1)", "terminations": ["Ti2O4, with Ba2O2 at 0.89 Å, ZrTiO4 at 1.81 Å, Ba2O2 at 2.72 Å, Ti2O4 at 3.62 Å and 2 O at 4.46 Å beneath it as cut", "Ba2O2, with Ti2O4 at 0.86 Å and 2 Ba at 1.73 Å beneath it as cut"]}, "method": {"name": "r²SCAN on a slab", "program": "dft"}, "notes": ["Those differ slightly, which adds to the error of any difference between the runs, and can by itself fail a check.", "The cut breaks 27.3 Ba–O (2.78 to 2.94 Å) and 8.2 Ti–O (1.94 to 2.27 Å) bonds per nm², for the two new faces together.", "The slab's two sides differ, so its energy and stress are their means, and any pair of numbers is in the order of the terminations.", "The slab is bare and stoichiometric. A learned potential (PET-OMat) chose its cut.", "The remaining notes are on the crystal's structure and ground state.", "The gap in r²SCAN is typically 20 to 30% too narrow, by our tests."], "caution": "Some of these results are doubtful; see the notes after them.", "structure": {"cell": {"a": 8.01, "c": 16.438}, "sites": [["Ba", "8c", 0.2455, 0.2455, 0], ["Ba", "8c", 0.2481, 0.2481, 0.2528], ["Zr", "2a", 0, 0, 0.6266], ["Ti", "2a", 0, 0, 0.1312], ["Ti", "2a", 0, 0, 0.3795], ["Ti", "2a", 0, 0, 0.8773], ["Ti", "4b", 0, 0.5, 0.1321], ["Ti", "4b", 0, 0.5, 0.381], ["O", "2a", 0, 0, 0.2433], ["O", "2a", 0, 0, 0.4918], ["O", "2a", 0, 0, 0.7503], ["O", "2a", 0, 0, 0.9914], ["O", "4b", 0, 0.5, 0.2431], ["O", "4b", 0, 0.5, 0.4911], ["O", "8d", 0.2487, 0, 0.1222], ["O", "8d", 0.2489, 0, 0.3712], ["O", "8d", 0.2512, 0, 0.8719], ["O", "8d", 0.2592, 0, 0.6199]], "relaxed_in": "r²SCAN", "starting_structure": "an ordered model of a disordered alloy, made by putting other elements into a structure from the Materials Project or the Crystallography Open Database and relaxing it with the learned potential PET-OMat", "slab": {"atoms": 120, "thickness_A": 21.6, "surface_cell": {"a": 8.01, "b": 9.98, "gamma": 113.7}}}, "values": {"mean_surface_energy_J_per_m2": null, "ionisation_energy_eV": null, "electron_affinity_eV": null}, "ground_state": {"method": "r²SCAN", "program": "dft", "energy_above_hull_meV_per_atom": 5, "magnetic_order": "none"}, "notes_on_the_results": {"notes": ["As cut, the slab has an electric field inside, from a polar cut or from charge that passes between its sides, and it wasn't relaxed. Another termination of this face needn't have one. Such a field tilts a slab's levels, and makes its energy depend on its thickness. So its figures are unreliable, and none is given as a value."], "on_the_method": {"known_error": "None applies, since it gives no value."}}, "run_times": {"this_property": ["The learned potential PET-OMat, first guess at the structure, which DFT may not use (40 atoms): 14 s on 4 vCPUs (AMD EPYC).", "The learned potential PET-OMat, screening and relaxations of candidate slabs, 6 runs: from 76 s (at most 128 atoms, 1 face) to 8.7 min (at most 200 atoms, 5 faces) on 16 vCPUs, summing to 23 min.", "r²SCAN single point, 20 runs: from 22 s (120 atoms, 2 k-points, cell with vacuum) to 7.6 min (200 atoms, 9 k-points, cell with vacuum) on 16 vCPUs (AMD EPYC), summing to 62 min.", "r²SCAN single point, 6 runs (40 atoms): from 24 s (3×3×3 k-mesh) to 76 s (54 k-points) on 4 vCPUs (AMD EPYC), summing to 4.6 min.", "r²SCAN single point, 2 runs (200 atoms, 28 k-points, cell with vacuum): 14 to 16 min each on 32 vCPUs (AMD EPYC).", "r²SCAN relaxation in a fixed cell, 4 runs (cell with vacuum): from 39 s (80 atoms, 4 k-points, 6 steps) to 2.5 min (200 atoms, 2 k-points, 8 steps) on 16 vCPUs, summing to 6.7 min.", "r²SCAN single point with band energies, 2 runs (cell with vacuum): 2.7 min (120 atoms, 9 k-points, bands at 10 k-points) and 8.9 min (200 atoms, 6 k-points, bands at 14 k-points) on 16 vCPUs (AMD EPYC).", "r²SCAN single point with band energies (40 atoms, 16 k-points, bands at 1 k-point): 33 s on 4 vCPUs (Intel Xeon).", "HSE06 single point (40 atoms, 16 k-points): 31 s on 16 vCPUs (AMD EPYC).", "HSE06 single point (120 atoms, 2 k-points, cell with vacuum): 54 min on 32 vCPUs (Intel Xeon).", "HSE06 single point (80 atoms, 4 k-points, cell with vacuum): 63 min on 16 vCPUs (AMD EPYC).", "r²SCAN single point, 4 runs (120 atoms, cell with vacuum): from 3.1 min (9 k-points) to 12 min (49 k-points) on 16 vCPUs, summing to 31 min.", "Together these used 98 vCPU-hours.", "These runs were for 9 cuts of its faces together."]}}